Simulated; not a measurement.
{"property": "migration barrier of a dopant or an impurity", "host": "MoS2", "host_structure": "bulk 2H", "guest": "Zr", "defect": "interstitial Zr", "charge": 2, "unpaired_electrons": 2, "choice_of_charge": "A rough first look in r²SCAN tried the charges +4, +3, +2, +1 and 0. This one was taken as the lowest of those over part of the gap. It needn't be the stable one at a given Fermi level.", "definition": "The highest point of the lowest path that was found on which the guest can travel without end in at least one direction, counted from the defect's lowest form (a form is a relaxed local minimum), at a fixed charge and spin. As for diffusion in equilibrium, the path needn't pass through that form, though a guest that starts there has to get out of it first. The guest may take a host atom's site while that atom stays beside it (within 3.3 Å for the lowest form, unless the path has a lower one, and about 4.7 Å on the way, or 0.3 Å more in the larger cell). It leaves out the energy to form the defect, and any trapping at others.", "method": "Plane-wave PAW DFT in our DFT code, on the host's measured lattice (Physical Review B 65, 092105, 2002), with the supercell fixed and all atoms free, but for one far atom in each layer, whose two coordinates along the layer were fixed to keep the layers in register. Forms were relaxed from many starts and joined by climbing-image elastic bands, in r²SCAN at 420 eV, in 72 sites with one mean-value k-point. The search then went on from its low forms and hops in 192 sites with one mean-value k-point. In all it took 179 relaxations and 131 bands in r²SCAN. r²SCAN's barrier is from single points on the deciding structures, at 520 eV with 2×2×2 k-points. HSE06's adds to each of those the change from r²SCAN to HSE06 in the 72-site cell, where both relaxed the forms and the bands. HSE06 had no search of its own. The number of unpaired electrons was held, and a path on which it changes could be lower. A charged cell has a uniform background, and no correction, which would nearly cancel in a barrier. There is no zero-point, thermal, spin–orbit or added dispersion term.", "known_errors": "Against measured barriers of interstitials, r²SCAN missed 13 in covalent semiconductors, mostly silicon, by 0.11 eV on average (at worst 0.75 too low); 5 of H, Li and He in TiO₂, SnO₂ and In₂O₃ by 0.42 eV on average (at worst 1.15 too low); and 10 loosely measured ones, most in nitrides, by 0.43 eV on average (at worst 1.15 too low). HSE06 did about as well. None was of a halogen or in HfO₂, ZrO₂ or Al₂O₃, and a measured barrier can include trapping or be along a harder direction. The search can miss a lower form or path. A second one, with other random starts and twice the effort, moved 3 of 97 barriers by over 0.1 eV. VASP, on the same structures, came within 0.02 eV of 18 r²SCAN barriers of closed-shell defects in hosts with a gap, on average, and 0.11 at worst.", "doubts": ["Some of these results are doubtful; see the notes after them."], "migration_barrier_eV": {"r2SCAN": 1.17, "HSE06": 1.11}, "r2SCAN_barrier_is_for_travel": "within the (0 0 1) plane", "directions": {"about": "These are r²SCAN's as relaxed, and those by extent count from form A. Directions and planes are in the conventional cell, and stand for their equivalents, which together may span more dimensions than one path does. All but the lowest had a lighter search, and so are upper bounds.", "r2SCAN_barriers_by_extent_of_travel_eV": {"within the (0 0 1) plane": 1.17}}, "path": {"about": "Structures and energies here are r²SCAN's as relaxed, before the final single points, and energies count from form A. A letter stands for all of a form's copies by symmetry, and a hop may be taken either way. Up to five of the lowest forms are listed, with those on the path. Other atoms than those named may lie well off their sites.", "forms": {"A": {"r2SCAN_energy_eV": 0.0, "is": "Zr between the sites. Nearest to the guest are 6 S at 2.51 Å."}, "B": {"r2SCAN_energy_eV": 1.07, "is": "Zr between the sites. Nearest to the guest are 2 S at 2.34 Å and 4 S at 2.74 Å."}, "C": {"r2SCAN_energy_eV": 5.77, "is": "Zr 0.6 Å from a site of Mo, with a displaced Mo atom 2.4 Å from it. Nearest to the guest are 2 S at 2.36 Å, 1 Mo at 2.38 Å, 2 Mo at 2.78 to 2.80 Å and 4 S at 2.79 to 2.81 Å."}}, "hops": [{"hop": 1, "between": ["A", "A"], "largest_moves": "Zr by 3.2 Å", "r2SCAN_energies_along_it_eV": [0.0, 0.17, 0.8, 1.09, 1.17, 0.53, 0.15, 0.0], "is_the_highest": true, "its_moments_or_occupations_change_on_the_way": true}], "a_sequence_of_hops_that_repeats": [1], "at_the_highest_saddle": "Nearest to the guest are 4 S at 2.33 to 2.68 Å and 1 S at 2.89 Å."}, "other_spins_with_energies_over_this_lowest_form": [{"unpaired_electrons": 0, "is_a_closed_shell": true, "lowest_form_eV": {"r2SCAN": 0.21, "HSE06": 0.26}, "top_of_its_path_eV": {"r2SCAN": 1.46, "HSE06": 1.25}}], "r2SCAN_as_relaxed_by_sites_in_the_supercell_eV": {"72": 1.38, "192": 1.17}, "structures": {"about": "The cells are the host's measured ones. The atoms are those within 4.5 Å of the guest, in Å from it, as r²SCAN relaxed them. The saddle needn't lie beside the lowest form.", "space_group": "P6_3/mmc (194)", "conventional_cell_ang": [[3.169, 0.0, 0.0], [-1.585, 2.744, 0.0], [0.0, 0.0, 12.324]], "supercell_ang": [[12.676, 0.0, 0.0], [-6.338, 10.978, 0.0], [0.0, 0.0, 24.648]], "lowest_form": ["Zr 0.00 0.00 0.00", "S 1.64 0.95 -1.64", "S -1.64 0.95 -1.64", "S -1.64 -0.95 1.64", "S 1.64 -0.95 1.64", "S 0.00 -1.89 -1.64", "S 0.00 1.89 1.64", "Mo 0.00 1.87 -3.18", "Mo 0.00 -1.87 3.18", "Mo 1.62 -0.93 -3.18", "Mo -1.62 0.93 3.18", "Mo -1.62 -0.93 -3.18", "Mo 1.62 0.93 3.18", "S 3.18 1.83 1.59", "S -3.18 -1.83 -1.59", "S 0.00 3.67 -1.59", "S 0.00 -3.67 1.59", "S 3.18 -1.84 -1.59", "S -3.18 1.84 1.59"], "highest_saddle": ["Zr 0.00 0.00 0.00", "S -0.73 -1.00 -1.98", "S 1.44 0.27 1.83", "S -1.97 0.24 1.56", "S 0.95 1.87 -1.66", "S -0.35 -2.44 1.51", "S 2.52 -0.84 -1.65", "Mo -0.36 -0.67 3.17", "S -2.14 1.84 -1.73", "S -0.35 2.89 1.61", "Mo 0.98 0.06 -3.28", "Mo -2.23 0.08 -3.39", "Mo 1.24 2.09 3.26", "S 2.80 -2.52 1.59", "S 0.98 -3.58 -1.72", "S -3.74 -0.84 -1.74", "Mo -1.99 2.04 3.14", "Mo -0.58 2.82 -3.26", "S 2.79 2.94 1.61", "Mo 2.88 -0.76 3.25", "Mo -0.58 -2.78 -3.39"]}, "notes_on_the_results": {"doubts": ["r²SCAN's barrier changed by -0.22 eV from the smaller supercell to the larger, so it may not be converged in the cell's size. The larger has twice as many layers but is only 15% wider, so the guest is hardly more dilute along them.", "The lowest form's or the saddle's largest moves, in the smaller cell and then in HSE06, add up to over 0.8 Å, so HSE06's value is less sure."]}, "warnings_in_any_run_including_those_set_aside": {"cutoff_below_recommended": "The cutoff of 420 eV is below the recommended 500 eV.", "changed_orbitals": "An atom's p, d or f electrons moved to other orbitals or atoms between two SCF runs.", "lost_moment": "An atom or the cell lost its initial magnetic moment.", "changed_spin": "The magnetic moment of an atom or the cell changed by 0.2 Bohr magnetons between two SCF runs.", "neb_electronic_states": "The barrier may be based on energies from two different electronic states.", "barrier_in_doubt": "The path is highest at an end point, so it has no barrier, to the accuracy of force_tolerance.", "neb_end_point": "The last end point has a residual force of 0.212 eV/Å, so the barrier from this end point is underestimated.", "gap_may_close": "The band gap may be spurious or overestimated because this calculation uses exact exchange with too few k-points."}, "run_times": ["a first look at one charge, with several r²SCAN relaxations side by side, in our DFT code (73 atoms): 360 s on 16 vCPUs (AMD EPYC).", "a stretch of the search, which is many r²SCAN relaxations and elastic bands, in our DFT code, 7 runs (73 to 193 atoms): 1,227 to 7,053 s each on 16 vCPUs (AMD EPYC).", "r²SCAN single point, in our DFT code, 6 runs (73 atoms): 14 to 40 s each on 16 vCPUs (AMD EPYC).", "a stretch of the search, which is many r²SCAN relaxations and elastic bands, in our DFT code, 2 runs (193 atoms): 1,385 to 6,230 s each on 32 vCPUs (AMD EPYC).", "r²SCAN single point, at the higher cutoff and on the finer mesh, in our DFT code, 6 runs (193 atoms): 228 to 565 s each on 16 vCPUs (AMD EPYC).", "relaxations in r²SCAN and then in HSE06, in our DFT code, 3 runs (73 atoms): 152 to 249 s each on 16 vCPUs (AMD EPYC).", "elastic bands in r²SCAN and then in HSE06, with their ends' relaxations, in our DFT code, 3 runs (73 atoms): 1,011 to 2,206 s each on 16 vCPUs (AMD EPYC).", "HSE06 single point, in our DFT code, 2 runs (73 atoms): 74 to 181 s each on 16 vCPUs (AMD EPYC).", "r²SCAN single points that test a closed shell against spin-polarised states, in our DFT code (193 atoms): 682 s on 16 vCPUs (AMD EPYC).", "r²SCAN and HSE06 single points that test a closed shell against spin-polarised states, in our DFT code, 2 runs (73 atoms): 534 to 597 s each on 16 vCPUs (AMD EPYC)."]}